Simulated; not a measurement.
{"formula": "Ta3TeBr4Cl3", "space_group": "P3m1", "property": "band gap", "method": {"name": "HSE06, without phonons or spin–orbit coupling, but for the values that name the coupling", "program": "dft", "known_error": "We have no test on such crystals, and in our tests on other compounds of early transition metals HSE06 was usually wider than the measured gap, mostly an edge of absorption, by 0.4 to 1.0 eV."}, "notes": ["The change that spin–orbit coupling makes to the gap is from HSE06 made self-consistent with it."], "structure": {"cell": {"a": 7.07, "c": 6.655}, "sites": [["Ta", "3d", 0.135, 0.865, 0], ["Te", "1a", 0, 0, 0.3202], ["Br", "1b", "1/3", "2/3", 0.7782], ["Br", "3d", 0.5014, 0.4986, 0.2089], ["Cl", "3d", 0.8361, 0.1639, 0.7665]], "relaxed_in": "r²SCAN+rVV10", "starting_structure": "a calculated one, made by putting other elements into a structure from the Materials Project or the Crystallography Open Database and relaxing it with the learned potential PET-OMat"}, "values": {"band_gap_eV": 1.55, "gap_type": "direct", "valence_top_at": "M", "conduction_bottom_at": "M", "least_direct_gap_eV": 1.55, "band_gap_with_spin_orbit_eV": 1.55, "least_direct_gap_with_spin_orbit_eV": 1.55}, "ground_state": {"method": "r²SCAN+rVV10", "program": "dft", "energy_above_hull_meV_per_atom": 1, "band_gap_eV": 0.96, "band_gap_with_spin_orbit_eV": 0.96, "magnetic_order": "none"}, "run_times": {"this_property": ["HSE06 single point with band energies, 2 runs (11 atoms): 14 s (18 k-points, bands at 1 k-point) and 41 s (4×4×4 k-mesh, bands at 2 k-points) on 16 vCPUs (Intel Xeon).", "HSE06+SOC single point with band energies (11 atoms, 18 k-points, bands at 1 k-point): 87 s on 16 vCPUs (Intel Xeon).", "Together these used 38 vCPU-minutes."]}}